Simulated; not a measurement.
{"formula": "K3LaEr2Se6", "space_group": "C2/m", "property": "Bader charges", "method": {"name": "r²SCAN+rVV10, with Bader's analysis of the density", "program": "our DFT code", "known_error": "In our tests on ten compounds of lanthanides with 4f in the core, our DFT code's charge on the lanthanide was 0.03 to 0.08 e higher than VASP's, and no other element's differed by more."}, "notes": ["A Bader charge is not an oxidation state: in a salt it's usually smaller, and in an alloy it also counts how the atoms share the space.", "Our own script averages the atoms' charges, and gives any maximum of the density on a bond between two like atoms of a non-metal or metalloid to those atoms.", "The remaining notes are on the crystal's structure and ground state.", "Er is calculated as trivalent, with its 4f electrons held in the core, so their moment and levels are left out. Its PAW file is pslibrary's, regenerated with an added f projector that was set by agreement with VASP.", "The gap in r²SCAN+rVV10 is usually too narrow, but the 4f levels that are left out, above all Pr's and Tb's, can really lie inside a wide gap, and make the real one narrower still."], "values": {"mean_charges_e": {"K": 0.8, "La": 1.85, "Er": 1.91, "Se": -1.34}, "mean_basin_volumes_Å3": {"K": 21.4, "La": 21.8, "Er": 15.9, "Se": 38.8}}, "structure": {"cell": {"a": 7.318, "b": 12.681, "c": 7.937, "beta": 107.96}, "sites": [["K", "2a", 0, 0, 0], ["K", "4g", 0, 0.3363, 0], ["La", "2d", 0, 0.5, 0.5], ["Er", "4h", 0, 0.167, 0.5], ["Se", "4i", 0.2216, 0, 0.7082], ["Se", "8j", 0.2437, 0.3261, 0.709]], "relaxed_in": "r²SCAN+rVV10", "starting_structure": "a calculated one from the Alexandria database"}, "ground_state": {"method": "r²SCAN+rVV10", "program": "our DFT code", "energy_above_hull_meV_per_atom": 9, "magnetic_order_without_4f_moments": "none"}, "run_times": {"this_property": ["Our DFT code, r²SCAN+rVV10 single point with Bader charges (12 atoms, 108 k-points): 26 s on 16 vCPUs (Intel Xeon)."]}}